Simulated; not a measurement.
{"formula": "Hf2Ru3Sb2", "space_group": "R3m", "property": "Seebeck coefficient against doping and temperature", "of": {"carriers": "electrons"}, "method": {"name": "Boltzmann equation at a constant relaxation time, on HSE06's bands with spin–orbit coupling", "program": "The DFT code and BoltzTraP2 26.3.1", "known_error": "In our tests on 16 doped crystals with gaps under 1 eV in r²SCAN, it missed 66 measured coefficients by 20 μV/K in the median, and nine in ten by under 70. Our tests had bands that were fitted to HSE06's levels at fewer k-points."}, "notes": ["In an intermetallic compound of a transition metal, HSE06 can make the gap far too wide.", "Each mass is that of one parabolic band with as many electrons and the same conductivity or Seebeck coefficient. Those are of the electrons alone, and count the undoped crystal's own among them.", "The values without an axis are for grains of all orientations side by side.", "While one sign of carrier conducts, the coefficient depends on how the relaxation time changes with energy, and not on its length. The second set of values has scattering in proportion to the density of states, which in doped crystals missed measurements by more, nearly always falling short, and sometimes had the wrong sign.", "Doping only moves the Fermi level in the static crystal's bands, which is crude at 10²¹ per cm³. Phonon drag and polarons are left out, and whether the crystal can be so doped or so heated isn't calculated."], "caution": "Some of these results are doubtful; see the notes after them.", "structure": {"cell": {"a": 4.481, "c": 21.853}, "sites": [["Hf", "3a", 0, 0, 0], ["Hf", "3a", 0, 0, 0.4928], ["Ru", "3a", 0, 0, 0.1245], ["Ru", "3a", 0, 0, 0.6189], ["Ru", "3a", 0, 0, 0.8731], ["Sb", "3a", 0, 0, 0.2517], ["Sb", "3a", 0, 0, 0.7433]], "relaxed_in": "r²SCAN", "starting_structure": "a calculated one from the Open Quantum Materials Database"}, "values": {"net_doping_per_cm3": [1e+18, 1e+19, 1e+20, 1e+21], "seebeck_coefficient_microvolt_per_K": {"300 K": [-756, -558, -363, -188], "600 K": [-848, -652, -454, -260], "900 K": [233, -627, -490, -293]}, "seebeck_coefficient_with_scattering_by_density_of_states_microvolt_per_K": {"300 K": [-636, -438, -245, -89], "600 K": [-713, -584, -388, -207], "900 K": [618, 161, -457, -287]}, "seebeck_coefficient_by_axis_microvolt_per_K": {"a": {"300 K": [-760, -562, -368, -192], "600 K": [-848, -652, -454, -258], "900 K": [278, -616, -486, -288]}, "c": {"300 K": [-750, -552, -357, -182], "600 K": [-849, -653, -455, -261], "900 K": [146, -645, -496, -299]}}, "conductivity_over_relaxation_time_1e18_per_ohm_m_s": {"300 K": [0.013, 0.13, 1.2, 11], "600 K": [0.0084, 0.084, 0.83, 7.9], "900 K": [0.03, 0.071, 0.68, 6.6]}, "conductivity_over_relaxation_time_by_axis_1e18_per_ohm_m_s": {"a": {"300 K": [0.011, 0.11, 1.1, 9.8], "600 K": [0.0077, 0.077, 0.76, 7.3], "900 K": [0.03, 0.065, 0.62, 6.0]}, "c": {"300 K": [0.015, 0.15, 1.5, 13], "600 K": [0.0098, 0.098, 0.97, 9.2], "900 K": [0.031, 0.084, 0.81, 7.9]}}, "undoped_seebeck_coefficient_microvolt_per_K": {"600 K": 695, "900 K": 497}, "undoped_seebeck_coefficient_with_scattering_by_density_of_states_microvolt_per_K": {"600 K": 862, "900 K": 573}, "undoped_seebeck_coefficient_by_axis_microvolt_per_K": {"a": {"600 K": 718, "900 K": 519}, "c": {"600 K": 651, "900 K": 450}}, "undoped_conductivity_over_relaxation_time_1e18_per_ohm_m_s": {"600 K": 0.00083, "900 K": 0.046}, "undoped_conductivity_over_relaxation_time_by_axis_1e18_per_ohm_m_s": {"a": {"600 K": 0.00081, "900 K": 0.047}, "c": {"600 K": 0.00086, "900 K": 0.045}}, "undoped_carriers_of_each_sign_per_cm3": {"600 K": 1.1e+16, "900 K": 6.6e+17}, "fermi_level_above_the_conduction_band_bottom_eV": {"300 K": [-0.15, -0.09, -0.03, 0.04], "600 K": [-0.39, -0.27, -0.15, -0.02], "900 K": [-0.61, -0.46, -0.28, -0.09]}, "conductivity_mass_in_electron_masses": {"300 K": [2.2, 2.2, 2.3, 2.6], "600 K": [3.4, 3.4, 3.4, 3.6], "900 K": [4.1, 4.1, 4.1, 4.3]}, "seebeck_mass_in_electron_masses": {"300 K": [7.6, 7.7, 7.8, 8.6], "600 K": [7.9, 7.9, 7.9, 7.9], "900 K": [7.0, 7.0, 7.0, 6.9]}, "highest_power_factor_over_relaxation_time_1e10_W_per_m_K2_s": {"300 K": 38, "600 K": 53, "900 K": 57}, "doping_at_that_power_factor_per_cm3": {"300 K": 1e+21, "600 K": 1e+21, "900 K": 1e+21}, "seebeck_coefficient_at_that_power_factor_microvolt_per_K": {"300 K": -188, "600 K": -260, "900 K": -293}, "gap_of_these_bands_eV": 1.04}, "ground_state": {"method": "r²SCAN", "program": "dft", "energy_above_hull_meV_per_atom": 0, "magnetic_order": "none"}, "notes_on_the_results": {"notes": ["HSE06's levels were calculated at every k-point. A rough fit to them, from r²SCAN's bands, served only to choose the first of those k-points.", "The bands have a gap of 1.04 eV, against a gap of 0.68 eV in r²SCAN with spin–orbit coupling.", "Within 0.3 eV of their bottom, the conduction bands have minima at a point near k = (0.29, 0, 1.1) (6 valleys), at a point near k = (0.21, 0.4, 1) (6 valleys, in one spin–orbit branch, 0.07 eV higher), at a point near k = (0.23, 0.23, 1.5) (6 valleys, in one spin–orbit branch, 0.11 eV higher), at a point near k = (0.43, 0, 0.68) (6 valleys, in one spin–orbit branch, 0.13 eV higher) and further off at other points. Here k is in the reciprocal axes of the conventional cell. Valleys with a barrier of under 15 meV between them count as one. Where the coupling parts the spins, a valley that is named for a point may lie beside it. Where two bands cross, the interpolation can make the crossing look like a valley.", "The sums count the calculated bands' states within 1.2 eV of the band edges, with BoltzTraP2's limit on the Fermi function's argument (fd._FD_XMAX) set to 60. For the second set, our script finds the mean squared velocity at each energy in bins of 0.005 meV, on up to eight randomly shifted k-meshes.", "BoltzTraP2 interpolated the bands from 319 k-points that symmetry leaves distinct, and misses further points near the edges by about 2 meV. As a check, the sums were repeated with those further points in the interpolation, with other random shifts. That changes the given tables of Seebeck coefficients and conductivities by 2% or less, with a coefficient's size taken as at least 86 μV/K and at most 500.", "The undoped crystal's own electrons and holes change the coefficient by 10 μV/K or more up to 10¹⁹ per cm³ at 900 K, and the second set's often at heavier doping and lower temperature too. Those values, of which some even have their sign reversed, hang on the gap, and on giving electrons and holes the same relaxation time.", "The undoped values hang on the gap, and the coefficient above all on the assumption that electrons and holes have the same relaxation time. At 600 K they hold only for a perfect crystal, since a real one's defects can outnumber so few carriers. At 300 K so few carriers cross the gap that they aren't given.", "The highest power factor is sought among the dopings of 10¹⁷ to 10²¹ per cm³ that give the coefficient the carriers' own sign, and leave the Fermi level within 0.5 eV of the gap. At 300, 600 and 900 K it is still rising at one of those limits.", "The remaining notes are on the crystal's structure and ground state.", "Without spin–orbit coupling, a narrow gap in r²SCAN of a compound of Sb, Te, Hg or Tl can be too wide as well as too narrow."]}, "run_times": {"this_property": ["r²SCAN+SOC single point with band energies, 6 runs (7 atoms, 196 k-points): from 14 s (bands at 42 k-points) to 24 s (bands at 103 k-points) on 16 vCPUs (AMD EPYC), summing to 1.9 min.", "r²SCAN+SOC single point with band energies, 2 runs (7 atoms, 196 k-points): 46 s (bands at 3 k-points) and 48 s (bands at 8 k-points) on 4 vCPUs (AMD EPYC).", "Gaussian-process model of a hybrid's correction to the bands, 4 runs: 2 to 3 s each on 4 vCPUs, summing to 10 s.", "HSE06+SOC single point with band energies, 3 runs (7 atoms, 32 k-points, light settings): from 2.1 min (bands at 12 k-points) to 2.7 min (bands at 18 k-points) on 16 vCPUs (AMD EPYC), summing to 7.4 min.", "HSE06+SOC single point with band energies, 5 runs (7 atoms, 32 k-points, light settings): from 2.2 min (bands at 4 k-points) to 28 min (bands at 118 k-points) on 16 vCPUs (Intel Xeon), summing to 81 min.", "BoltzTraP2, band interpolation and Boltzmann transport, 2 runs (7 atoms, 14 bands): 40 s (359 irreducible k-points) and 42 s (319 irreducible k-points) on 4 vCPUs (Intel Xeon).", "BoltzTraP2, band interpolation and search for valleys (7 atoms, 14 bands, 319 irreducible k-points): 29 s on 4 vCPUs (Intel Xeon).", "Together these used 24 vCPU-hours."]}}